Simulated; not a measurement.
{"formula": "Ba4Cu3Ge20", "space_group": "Pm-3n", "property": "relaxed structure and ground state", "method": {"name": "RPBE", "program": "dft", "in_general": "The crystal is relaxed with density functional theory in a plane-wave PAW code, using RPBE, a GGA functional, with spin. DFT starts from a learned potential's guess (PET-MAD or PET-OMat) where that lies near the starting structure, and from the starting structure too where the guess goes far. A few collinear magnetic orders are tried wherever a moment survives, and the relaxation keeps the starting symmetry unless such an order lowers it. All this is at 0 K, for perfectly ordered crystals, without zero-point energy, spin–orbit coupling, a Hubbard U or long-range dispersion forces."}, "structure": {"cell": {"a": 10.925}, "sites": [["Ba", "2a", 0, 0, 0], ["Ba", "6c", 0.25, 0, 0.5], ["Cu", "6d", 0.25, 0.5, 0], ["Ge", "16i", 0.1829, 0.1829, 0.1829], ["Ge", "24k", 0, 0.1192, 0.3166]], "relaxed_in": "RPBE", "starting_structure": "a measured one from the Crystallography Open Database", "before_relaxation": {"space_group": "Pm-3n", "cell": {"a": 10.676}, "sites": [["Ba", "2a", 0, 0, 0], ["Ba", "6c", 0.25, 0, 0.5], ["Cu", "6d", 0.25, 0.5, 0], ["Ge", "16i", 0.1832, 0.1832, 0.1832], ["Ge", "24k", 0, 0.1194, 0.3148]]}}, "values": {"volume_Å3_per_atom": 24.15, "density_g_per_cm3": 5.58, "formation_energy_eV_per_atom": -0.264, "band_gap_eV": 0.0, "magnetic_order": "none"}, "measured": ["Measured at an unlisted temperature: a = 10.676 Å (Johnsen et al., Chemistry of Materials 18, 4633, 2006; COD 4002394). The relaxed volume is 7.2% larger. In the measured cell, the relaxed fractional coordinates put every atom within 0.02 Å of its measured place."], "notes_on_the_results": {"notes": ["Relaxed Ba₄Cu₃Ge₂₀: space group Pm-3n, 54 atoms in the primitive cell, 24.15 Å³ per atom, 5.58 g/cm³", "Neighbours: Ba1 has 20 Ge (8 at 3.46 and 12 at 3.70 Å). Ba2 has 20 Ge (8 at 3.63, 8 at 4.07 and 4 at 4.22 Å) and 4 Cu at 3.86 Å. Cu has 4 Ge at 2.46 Å and 4 Ba at 3.86 Å. Ge1 has 4 Ge (1 at 2.54 and 3 at 2.57 Å), 4 Ba (1 at 3.46 and 3 at 4.07 Å) and 3 Cu at 4.07 Å [6 more Ge at 4.00 to 4.08 Å]. Ge2 has 1 Cu at 2.46 Å, 3 Ge (2 at 2.57 and 1 at 2.60 Å) and 4 Ba (2 at 3.63, 1 at 3.70 and 1 at 4.22 Å) [7 more Ge at 4.01 to 4.13 Å].", "Formation energy: −0.264 eV per atom, from bcc Ba (space group Im-3m), fcc Cu (space group Fm-3m) and Ge (space group Fd-3m).", "Magnetism: no moments survive from a start with parallel spins.", "Band gap (RPBE): none, so it is a metal. The density of states at the Fermi level, averaged over about 0.1 eV, is 0.32 per eV per atom."]}, "run_times": {"this_calculation": ["The learned potential PET-MAD, first guess at the structure, which DFT may not use (54 atoms): 14 s on 4 vCPUs (AMD EPYC).", "RPBE single point, 3 runs (54 atoms): from 20 s (32 k-points, spin-polarised, light settings) to 1.9 min (5×5×5 k-mesh) on 16 vCPUs (Intel Xeon), summing to 2.7 min.", "RPBE single point (54 atoms, 32 k-points, light settings): 58 s on 4 vCPUs (AMD EPYC).", "RPBE relaxation (54 atoms, 32 k-points, 5 steps): 65 s on 16 vCPUs (Intel Xeon).", "RPBE single point with band energies (54 atoms, 54 k-points, bands at 19 k-points): 3.3 min on 16 vCPUs (Intel Xeon).", "Together these used 2.0 vCPU-hours."]}}